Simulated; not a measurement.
{"guest": "Mo", "face": "tetragonal WSi₂(112)", "about": "Mo in place of Si, from the face inwards. That bears on whether it gathers at the face of a growing film of WSi2, or is buried in it. The face was cut from the crystal with a = 3.23, c = 7.86 Å, with Si outermost. Its outer atoms shift off their symmetric places, in patterns that lie within 0.02 eV a cell of one another.", "method": "Plane-wave PAW DFT in VASP 6.6.1, with its usual datasets at 450 eV. rev-vdW-DF2 made the structures, from the proposals of the learned potential PET-MAD. RPBE, BEEF-vdW and r²SCAN+rVV10 are single points on those, with all lengths scaled to each one's own lattice. The face is an ideal one, in a small cell with no other defect, and energies are electronic unless they say otherwise. The slab is W20Si48, 10.4 Å thick with its lowest 20 atoms held, in a cell of 0.83 nm² by 24 Å. Its k-mesh is 3×2 shifted for structures and 4×4 shifted for energies, which are extrapolated from a Gaussian smearing of 0.2 eV, and have a dipole correction. The slab's runs have no spin, and each state was tested for a magnet from one start in rev-vdW-DF2. Against rev-vdW-DF2's, lengths are +0.5% in RPBE, +0.0% in BEEF-vdW, -0.6% in r²SCAN+rVV10. The guest is counted from solid Mo, and the atom that it replaces from solid Si, which needn't be in equilibrium with this compound.", "search": "One Si atom was replaced in each of 4 of its planes. At each site, PET-MAD relaxed 32 starts up to 1.5 Å off the site, and DFT the lowest one or two that stayed within 2.4 Å of it and left the other atoms on theirs. Any structure in which whole planes of the film had slid was set aside, even if lower, since these values are for the unfaulted film. The guest may be lower between the atoms, on top of the face, or where a neighbour has filled the site, none of which is sought here, and nor is any barrier.", "known_errors": ["Our check against measurements, mostly quoted ones, had only lone atoms in pure metals, with no halogen and only two on a lattice site. It added the interstitials' zero-point energies. For the deepest H's energy against the enthalpy of solution in the bulk, in 14 cases (H), rev-vdW-DF2 was off by a mean 0.11 eV (24% of their mean size), and by 21% in the changes between them, which met our mark. The first figure is 42% in RPBE, 52% in BEEF-vdW and 23% in r²SCAN+rVV10. For the face's state against the deepest, beside the enthalpy of segregation, in 15 cases (C, S, Si and H), rev-vdW-DF2 was off by a mean 0.29 eV (23% of their mean size), and by 56% in the changes between them, which missed our mark. The first figure is 25% in RPBE, 25% in BEEF-vdW and 30% in r²SCAN+rVV10. Those on a lattice site were off by 0.70 eV (50%) and 0.75 eV (79%), against measurements that we had marked beforehand as weak.", "In random samples, the differences between a case's states and tops moved by a mean 0.01 eV (1% of their mean size) and at most 0.10 eV, in 174 cases, with two more k-points each way in rev-vdW-DF2. Lone atoms' formation energies then moved by a mean 0.01 eV (1% of their mean size) and at most 0.14 eV, in 171 cases. The Bader charges' grid wasn't tested.", "Our DFT code, a second code with its own datasets, differed on the energies between states and tops by a mean 0.02 eV (1% of their mean size) and at most 0.14 eV, in 122 cases, and in r²SCAN+rVV10 by a mean 0.02 eV (1% of their mean size) and at most 0.15 eV, in 122 cases. It didn't repeat the formation energies.", "On lattice sites, a larger slab moved those differences in rev-vdW-DF2 by a mean 0.11 eV (13% of their mean size) and at most 0.53 eV, in 18 cases, and the formation energies by a mean 0.09 eV (5% of their mean size) and at most 0.59 eV, in 20 cases.", "Between the atoms, a larger slab moved those differences in rev-vdW-DF2 by a mean 0.08 eV (4% of their mean size) and at most 0.37 eV, in 9 cases, and the formation energies by a mean 0.05 eV (4% of their mean size) and at most 0.20 eV, in 9 cases.", "With three times the starts, on the same potential, 1 of 119 states and 1 of 15 tops were new or over 0.05 eV lower."], "sites": [{"site_under_the_outermost_atoms_Å": 0.0, "the_guest_lies": "in the site", "formation_energy_eV": {"rev-vdW-DF2": 1.94, "RPBE": 1.78, "BEEF-vdW": 1.77, "r²SCAN+rVV10": 1.98, "range": "0.21 eV, 11% of their mean size", "signs": "agree"}, "energy_over_that_at_4.4_Å_eV": {"rev-vdW-DF2": -0.11, "RPBE": -0.22, "BEEF-vdW": -0.29, "r²SCAN+rVV10": -0.28, "range": "0.18 eV, 80% of their mean size", "signs": "agree"}, "in_rev-vdW-DF2": {"move_off_the_site_Å": 0.07, "height_over_the_clean_face's_outermost_atoms_Å": 0.06, "nearest_neighbours_Å": {"Si": [2.57, 2.58, 2.58, 2.96, 2.98], "W": [2.6, 2.63]}, "bader_charge_e": 0.3, "largest_move_of_a_film_atom_Å": 0.15, "it_and_its_neighbours_Å": "Mo 0.00 0.00 0.06; Si -2.22 1.21 -0.38; Si 2.24 1.21 -0.38; Si 0.01 0.04 -2.52; W 0.01 -2.25 -1.24; W 0.01 2.28 -1.26; Si -2.25 -1.02 -1.56; Si 2.27 -1.02 -1.57"}}, {"site_under_the_outermost_atoms_Å": 0.5, "the_guest_lies": "in the site", "formation_energy_eV": {"rev-vdW-DF2": 1.46, "RPBE": 1.31, "BEEF-vdW": 1.34, "r²SCAN+rVV10": 1.51, "range": "0.20 eV, 14% of their mean size", "signs": "agree"}, "energy_over_that_at_4.4_Å_eV": {"rev-vdW-DF2": -0.59, "RPBE": -0.69, "BEEF-vdW": -0.73, "r²SCAN+rVV10": -0.75, "range": "0.16 eV, 23% of their mean size", "signs": "agree"}, "in_rev-vdW-DF2": {"move_off_the_site_Å": 0.56, "height_over_the_clean_face's_outermost_atoms_Å": -0.02, "nearest_neighbours_Å": {"Si": [2.44, 2.47, 2.61, 2.63], "W": [2.67, 2.74, 3.09]}, "bader_charge_e": 0.17, "largest_move_of_a_film_atom_Å": 0.38, "it_and_its_neighbours_Å": "Mo 0.00 0.00 -0.02; Si -1.92 -1.51 0.08; Si 1.98 -1.48 0.04; Si 0.03 1.98 -1.72; Si 0.02 -2.24 -1.39; W -2.24 0.81 -1.22; W 2.31 0.82 -1.23; W 0.03 -0.25 -3.10"}}, {"site_under_the_outermost_atoms_Å": 2.5, "the_guest_lies": "in the site", "formation_energy_eV": {"rev-vdW-DF2": 1.76, "RPBE": 1.74, "BEEF-vdW": 1.79, "r²SCAN+rVV10": 1.93, "range": "0.19 eV, 11% of their mean size", "signs": "agree"}, "energy_over_that_at_4.4_Å_eV": {"rev-vdW-DF2": -0.29, "RPBE": -0.26, "BEEF-vdW": -0.27, "r²SCAN+rVV10": -0.33, "range": "0.07 eV, 24% of their mean size", "signs": "agree"}, "in_rev-vdW-DF2": {"move_off_the_site_Å": 0.44, "height_over_the_clean_face's_outermost_atoms_Å": -2.41, "nearest_neighbours_Å": {"Si": [2.53, 2.61, 2.71, 2.77, 2.87, 2.89, 2.93], "W": [2.53, 2.63, 2.65, 2.73, 3.02]}, "bader_charge_e": 0.3, "largest_move_of_a_film_atom_Å": 0.53, "it_and_its_neighbours_Å": "Mo 0.00 0.00 -2.41; Si 1.92 -1.12 -1.20; W 1.97 1.38 -3.19; Si -0.47 -2.19 -3.76; W -0.44 -2.26 -1.13; W -0.42 2.33 -1.21; Si -0.90 -0.02 0.15; W -0.42 0.14 -5.10; Si -0.41 2.38 -3.77; Si 1.85 -0.97 -4.37; Si 1.78 1.24 -0.50; Si -2.66 -0.98 -1.68; W -2.66 1.24 -3.13"}}, {"site_under_the_outermost_atoms_Å": 4.4, "the_guest_lies": "in the site", "formation_energy_eV": {"rev-vdW-DF2": 2.05, "RPBE": 2.0, "BEEF-vdW": 2.07, "r²SCAN+rVV10": 2.26, "range": "0.26 eV, 12% of their mean size", "signs": "agree"}, "in_rev-vdW-DF2": {"move_off_the_site_Å": 0.66, "height_over_the_clean_face's_outermost_atoms_Å": -3.75, "nearest_neighbours_Å": {"W": [2.49, 2.56, 2.83, 2.83], "Si": [2.63, 2.63, 2.64, 2.76, 2.77, 2.89]}, "bader_charge_e": 0.29, "largest_move_of_a_film_atom_Å": 0.5, "it_and_its_neighbours_Å": "Mo 0.00 0.00 -3.75; W 0.00 2.40 -3.07; W 0.00 -2.49 -3.14; Si 2.29 -1.28 -3.82; Si -2.30 -1.28 -3.82; Si 0.00 -0.04 -1.11; Si 2.24 1.03 -2.51; Si -2.25 1.03 -2.51; W 2.26 1.04 -5.10; W -2.27 1.04 -5.09; Si 0.00 2.12 -5.73"}}], "run_times": ["rev-vdW-DF2 single points on a crystal at several volumes in VASP, 3 runs (1 to 3 atoms): 327 to 395 s each on 16 vCPUs (AMD EPYC, Intel Xeon).", "RPBE single points on a crystal at several volumes in VASP, 3 runs (1 to 3 atoms): 23 to 76 s each on 16 vCPUs (AMD EPYC, Intel Xeon).", "BEEF-vdW single points on a crystal at several volumes in VASP, 3 runs (1 to 3 atoms): 395 to 552 s each on 16 vCPUs (AMD EPYC).", "r²SCAN+rVV10 single points on a crystal at several volumes in VASP, 3 runs (1 to 3 atoms): 94 to 367 s each on 16 vCPUs (AMD EPYC).", "a search with the learned potential PET-MAD, 5 runs (68 atoms): 58 to 108 s each on 16 vCPUs (AMD EPYC, Intel Xeon).", "rev-vdW-DF2 relaxation of a slab in VASP, with the learned potential PET-MAD choosing the steps, 8 runs (68 atoms): 457 to 774 s each on 16 vCPUs (AMD EPYC, Intel Xeon).", "rev-vdW-DF2 single point on a slab in VASP, with Bader's charges by critic2, 6 runs (68 atoms): 507 to 851 s each on 16 vCPUs (AMD EPYC, Intel Xeon).", "RPBE, BEEF-vdW and r²SCAN+rVV10 single points on a slab in VASP, 5 runs (68 atoms): 1,827 to 3,318 s each on 16 vCPUs (AMD EPYC, Intel Xeon).", "rev-vdW-DF2 test for spin in VASP, 5 runs (68 atoms): 1,015 to 5,333 s each on 16 vCPUs (AMD EPYC, Intel Xeon)."]}